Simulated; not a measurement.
{"formula": "C30H20Cl2", "space_group": "P-1", "property": "band gap", "method": {"name": "HSE06, without phonons or spin–orbit coupling, but for the values that name the coupling", "program": "dft", "known_error": ""}, "notes": ["HSE06's band edges were sought on its k-mesh, at points where the ground state's bands lie at or near their edges, and where its own levels pointed to a narrower gap. So a place that symmetry doesn't fix is usually taken from those bands, and is only rough.", "Coordinates of k are in the reciprocal axes of the conventional cell."], "structure": {"cell": {"a": 6.736, "b": 9.436, "c": 9.454, "alpha": 66.69, "beta": 72.81, "gamma": 79.1}, "sites": [["C", "2i", 0.0174, 0.0395, 0.3097], ["C", "2i", 0.0774, 0.7848, 0.085], ["C", "2i", 0.1097, 0.3051, 0.1867], ["C", "2i", 0.1004, 0.5898, 0.3435], ["C", "2i", 0.0973, 0.6434, 0.7683], ["C", "2i", 0.1193, 0.3788, 0.5947], ["C", "2i", 0.1388, 0.1874, 0.8559], ["C", "2i", 0.1652, 0.1469, 0.2274], ["C", "2i", 0.1887, 0.9069, 0.6459], ["C", "2i", 0.1925, 0.6766, 0.1821], ["C", "2i", 0.2184, 0.4681, 0.437], ["C", "2i", 0.2331, 0.2658, 0.7009], ["C", "2i", 0.2507, 0.7487, 0.6815], ["C", "2i", 0.4395, 0.437, 0.3682], ["C", "2i", 0.4692, 0.7048, 0.6235], ["H", "2i", 0.063, 0.9168, 0.3394], ["H", "2i", 0.1501, 0.8462, 0.9615], ["H", "2i", 0.1385, 0.5198, 0.801], ["H", "2i", 0.2278, 0.3869, 0.1213], ["H", "2i", 0.231, 0.1055, 0.9346], ["H", "2i", 0.3056, 0.9896, 0.5808], ["H", "2i", 0.3569, 0.653, 0.1335], ["H", "2i", 0.3995, 0.2447, 0.6588], ["H", "2i", 0.4323, 0.1993, 0.4346], ["H", "2i", 0.4677, 0.4639, 0.6956], ["Cl", "2i", 0.425, 0.0814, 0.1733]], "relaxed_in": "r²SCAN+rVV10", "starting_structure": "a measured one from the Crystallography Open Database"}, "values": {"band_gap_eV": 2.21, "gap_type": "indirect", "valence_top_at": "zone-boundary point k = (0.5, 0.5, 0.5)", "conduction_bottom_at": "zone-boundary point k = (0.5, 0, 0.5)", "least_direct_gap_eV": 2.3, "least_direct_gap_at": "near k = (0.47, −0.23, 0.36)", "band_gap_with_spin_orbit_eV": 2.21}, "ground_state": {"method": "r²SCAN+rVV10", "program": "dft", "energy_above_hull_meV_per_atom": 180, "band_gap_eV": 1.71, "magnetic_order": "none"}, "notes_on_the_results": {"notes": ["Spin–orbit coupling doesn't change the gap in r²SCAN on this structure, and so is taken not to change HSE06's.", "The remaining notes are on the crystal's structure and ground state.", "Its volume ends 7% smaller than in the measured structure from which it began. The calculation leaves out thermal and zero-point expansion."]}, "run_times": {"this_property": ["HSE06 single point with band energies (52 atoms, 24 k-points, bands at 6 k-points): 21 s on 32 vCPUs (AMD EPYC).", "r²SCAN single point, 2 runs (52 atoms): 9 s (24 k-points) and 16 s (80 k-points) on 16 vCPUs (AMD EPYC).", "r²SCAN single point with band energies, 3 runs (52 atoms, 24 k-points): from 6 s (bands at 15 k-points) to 18 s (bands at 81 k-points) on 16 vCPUs (AMD EPYC), summing to 41 s.", "r²SCAN+SOC single point with band energies (52 atoms, 24 k-points, with a search for the band edges over many further k-points): 15 s on 16 vCPUs (AMD EPYC).", "Together these used 33 vCPU-minutes.", "Of these, the runs added for a study of the band edges with spin–orbit coupling (methods run: r²SCAN, r²SCAN+SOC) used 22 vCPU-minutes.", "A calculation may also rest on runs that weren't added for it."]}}